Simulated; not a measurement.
{"formula": "Hf3Zr2Sb2", "space_group": "C2/m", "property": "electric field gradients and quadrupole couplings", "method": {"name": "r²SCAN", "program": "dft", "known_error": "In our tests on 74 crystals, 83 quadrupole couplings of various elements lay typically 10% from the measured ones, and within 25% four times in five, though small ones can be far off."}, "notes": ["The gradients are for atoms at rest. Vzz is the tensor's principal value of largest size. A coupling is the size of eQVzz/h, for the isotope's tabulated quadrupole moment Q (Stone, IAEA, INDC(NDS)-0833, 2021). A site's number counts its element's sites in the structure's order.", "Spin–orbit coupling is left out, which can move the gradients at and beside Hf and Sb. In our tests it moved some heavy elements' by next to nothing, and Bi's in Bi₂Se₃ by over half."], "caution": "Some of these results are doubtful; see the notes after them.", "values": {"sites": {"Hf1": {"Vzz_1e21_V_per_m2": -29.6, "asymmetry": 0.27, "isotope": "177Hf", "quadrupole_coupling_size_MHz": 2409, "highest_NQR_line_MHz": 512}, "Hf2": {"Vzz_1e21_V_per_m2": -12.7, "asymmetry": 0.84, "isotope": "177Hf", "quadrupole_coupling_size_MHz": 1034, "highest_NQR_line_MHz": 205}, "Zr": {"Vzz_1e21_V_per_m2": 6.17, "asymmetry": 0.58, "isotope": "91Zr", "quadrupole_coupling_size_MHz": 26.3, "highest_NQR_line_MHz": 7.45}, "Sb": {"Vzz_1e21_V_per_m2": 8.2, "asymmetry": 0.47, "Vzz_axis": "at 80° to its shortest bond (to Hf)", "isotope": "121Sb", "quadrupole_coupling_size_MHz": 108, "highest_NQR_line_MHz": 31.1}}}, "structure": {"cell": {"a": 10.831, "b": 4.001, "c": 7.638, "beta": 106.48}, "sites": [["Hf", "2a", 0, 0, 0], ["Hf", "4i", 0.1248, 0, 0.4481], ["Zr", "4i", 0.393, 0, 0.2432], ["Sb", "4i", 0.323, 0, 0.809]], "relaxed_in": "r²SCAN", "starting_structure": "a calculated one from the Alexandria database"}, "ground_state": {"method": "r²SCAN", "program": "dft", "energy_above_hull_meV_per_atom": 95, "magnetic_order": "none"}, "notes_on_the_results": {"notes": ["By Löwdin's projections, Sb's p orbital along the axis of Vzz holds 1.22 electrons, and the two across it 1.25 each on average. These counts move charge from anions to cations, so they compare only between sites with like neighbours, and to about 0.03 electron. In our tests an imbalance of under 0.2 electron followed the gradient poorly.", "At Hf1, Hf2 and Zr, a coarser mesh of k-points may change the gradient by up to a quarter, or by 0.04 × 10²¹ V/m² where it is small.", "Where the asymmetry is near 1, Vzz's sign and axis say little."]}, "run_times": {"this_property": ["r²SCAN single point with electric field gradients, 2 runs (7 atoms): 14 s (1,280 k-points) and 40 s (2,800 k-points) on 16 vCPUs (AMD EPYC).", "r²SCAN single point (7 atoms, 576 k-points): 16 s on 16 vCPUs (AMD EPYC).", "Together these used 19 vCPU-minutes."]}}